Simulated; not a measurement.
{"formula": "Pd2PtCu3", "space_group": "Cmmm", "property": "Bader charges", "method": {"name": "r²SCAN, with Bader's analysis of the density", "program": "our DFT code", "known_error": "In our tests on over 100 crystals, our DFT code's and VASP's mean charges of an element differed by 0.01 e in the median, and by about 0.3 e at most, in perchlorates, where our DFT code's match a calculation with all the electrons."}, "notes": ["Sites are numbered by element in the order of the structure's list, and are given only where an element's atoms differ by 0.05 e or more.", "A Bader charge is not an oxidation state: in a salt it's usually smaller, and in an alloy it also counts how the atoms share the space.", "Our own script averages the atoms' charges, and gives any maximum of the density on a bond between two like atoms of a non-metal or metalloid to those atoms.", "Electrons between the atoms, as in an electride, count as an atom's unless the density has a maximum there.", "The values leave out spin–orbit coupling."], "values": {"mean_charges_e": {"Pd": -0.23, "Pt": -0.47, "Cu": 0.31}, "charges_of_unlike_sites_e": {"Pd1": -0.26, "Pd2": -0.16, "Pd3": -0.25}, "mean_basin_volumes_Å3": {"Pd": 15.4, "Pt": 17.2, "Cu": 10.6}}, "structure": {"cell": {"a": 3.93, "b": 11.783, "c": 6.905}, "sites": [["Pd", "2a", 0, 0, 0], ["Pd", "2d", 0, 0, 0.5], ["Pd", "4i", 0, 0.3337, 0], ["Pt", "4j", 0, 0.3332, 0.5], ["Cu", "4l", 0, 0.5, 0.2503], ["Cu", "8n", 0, 0.1666, 0.2494]], "relaxed_in": "r²SCAN", "starting_structure": "a calculated one from the Alexandria database"}, "ground_state": {"method": "r²SCAN", "program": "our DFT code", "energy_above_hull_meV_per_atom": 16, "magnetic_order": "none"}, "run_times": {"this_property": ["Our DFT code, r²SCAN single point with Bader charges (12 atoms, 540 k-points): 1.8 min on 4 vCPUs (Intel Xeon)."]}}